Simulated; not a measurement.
{"formula": "TaRu7", "space_group": "P-6m2", "property": "dilute substitutional solute", "of": {"solute": "Si"}, "method": {"name": "r²SCAN supercell, relaxed in a fixed cell and corrected for its strain", "program": "dft", "known_error": "In pure non-magnetic metals, plain r²SCAN missed 22 measured heats of solution by 0.13 eV on average and up to 0.5, 32 changes of volume by 0.6 Å³ and up to 3.8, with transition metals' the worst, and 18 bindings with a vacancy by 0.07 eV and up to 0.2, and all three heats at saturation were 0.3 to 0.7 eV too high; no compound was checked."}, "notes": ["One atom of Si took the place of one of Ru or Ta in a supercell of 48 atoms that repeats every 9.5 Å, and the atoms were relaxed in the fixed cell. Each of four unlike sites was calculated.", "No site between the atoms was calculated. Each relaxation kept its starting symmetry, so a lower form with less would have been missed. Zero-point motion and the entropy of vibrations are left out.", "An element's sites are numbered in the order in which the structure lists them.", "The values leave out spin–orbit coupling."], "values": {"replaces": "Ru", "site": ["Ru", "3j", 0.4965, 0.5035, 0], "heat_of_solution_from_its_element_eV": -0.99, "chemical_potential_of_the_replaced_atom_for_that_heat_from_its_element_eV": 0.0, "heat_of_solution_at_saturation_eV": 0.91, "change_of_volume_Å3_per_solute_atom": -1.0}, "structure": {"cell": {"a": 5.467, "c": 4.331}, "sites": [["Ta", "1a", 0, 0, 0], ["Ru", "1d", "1/3", "2/3", 0.5], ["Ru", "3j", 0.4965, 0.5035, 0], ["Ru", "3k", 0.8284, 0.1716, 0.5]], "relaxed_in": "r²SCAN", "starting_structure": "an ordered model of a disordered alloy, made by putting other elements into a structure from the Materials Project or the Crystallography Open Database and relaxing it with the learned potential PET-OMat"}, "ground_state": {"method": "r²SCAN", "program": "dft", "energy_above_hull_meV_per_atom": 39, "magnetic_order": "none"}, "notes_on_the_results": {"notes": ["Its heat of solution on Ru2 is −0.99 eV, counted from Si (space group Fd-3m), so dissolving it gives off heat. That is for the growth of the host that favours the solute most, with a chemical potential, counted from the element at 0 K, of 0.00 eV for Ru, in equilibrium with solid Ta₃Ru₅ (structure by analogy). It would be −0.84 eV on Ru3, −0.36 eV on Ta and −0.18 eV on Ru1, in the growth that favours each. At saturation the heat on Ru2 is 0.91 eV, with chemical potentials, counted from the elements at 0 K, of −1.90 eV for Si and 0.00 eV for Ru, in equilibrium with elemental Ru and solid Ta₂Ru₅Si (structure by analogy). That heat depends on how stable solid Ta₂Ru₅Si really is, for which only a predicted structure was used. The higher that is, the less dissolves. The host lies 39 meV per atom above its competing phases, which set the chemical potentials. Its own atoms' are on average that much higher, and one element's may be several times that, which would shift the heats.", "Relaxing moves the nearest atoms: 10 Ru by under 0.01 Å on average; 2 Ta by 0.03 Å outwards on average. By the cell's stress and the host's bulk modulus, each atom of Si would shrink the crystal by 1.0 Å³, or 7% of a mean atom's volume. No moment was put on the solute."]}, "run_times": {"this_property": ["Choice of a supercell: 2 s on 16 vCPUs (AMD EPYC).", "r²SCAN single point, 2 runs (8 atoms, 1,296 k-points): 54 to 67 s each on 4 vCPUs.", "r²SCAN single point, 9 runs: from 8 s (8 atoms, 1,296 k-points) to 6.0 min (48 atoms, 6×6×6 k-mesh) on 16 vCPUs, summing to 16 min.", "r²SCAN relaxation in a fixed cell, 8 runs (48 atoms, 3×3×3 k-mesh): from 29 s to 75 s (both of those: 5 steps) on 16 vCPUs (AMD EPYC), summing to 6.6 min.", "Together these used 6.2 vCPU-hours.", "Its runs, timed or not, include those on the perfect crystal, but not any shared ones behind its elements' energies and its competing phases."]}}